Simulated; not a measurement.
{"formula": "RbTb2CuS4", "space_group": "Cmcm", "property": "relaxed structure and formation energy", "method": {"name": "r²SCAN", "program": "our DFT code", "known_error": "On compounds of trivalent lanthanides with 4f in the core in our tests, it missed measured volumes by 1.5% and five formation enthalpies by 0.1 eV per atom on average. Its competing phases and elements may have used any of our builds. Put on one zero, their energies agreed within 0.13 meV per atom in nine of ten, but about one magnetic run in fifty ended in another state."}, "notes": ["A learned potential took the relaxation's first steps, and DFT finished it. No distortion of lower symmetry was looked for, except any that an order of spins or orbitals brings, so the crystal may be unstable against one.", "The hull is built from a list of measured and predicted phases of these elements, in the same method. Most of those were relaxed by a learned potential and then loosely by DFT, which in a few left the potential's cell as it was.", "A label such as S1 counts that element's sites, in the structure's order.", "The formation energy is relative to bcc Rb, hcp Tb (taken without spin, though weak 5d moments would lower that metal by about 20 meV per atom in r²SCAN with 4f frozen), fcc Cu and orthorhombic S₈.", "Our list of phases has no other structure of this formula, so none was compared.", "Tb is calculated as trivalent, with its 4f electrons held in the core, so their moment and levels are left out. Its PAW file is pslibrary's, regenerated with an added f projector that was set by agreement with VASP.", "Holding 4f in the core leaves false steps in formation energy from one lanthanide to the next. The energy above the hull mostly cancels these steps. A frozen 4f shell overstates the lanthanides' contraction. In our r²SCAN tests against measured cells, insulators' volumes were typically 2% too large with Pr or Nd and 1 to 2% too small with Dy to Tm, against 0.5% too large with Y, La or Lu.", "r²SCAN puts Cu's and Ag's filled d levels too high, so such a compound's gap is typically 0.6 to 1.1 eV too narrow, and can close."], "values": {"formation_energy_eV_per_atom": -1.925, "energy_above_hull_meV_per_atom": 0, "band_gap_eV": 1.18, "gap_is_direct": false, "least_direct_gap_eV": 1.29, "density_g_per_cm3": 5.24, "volume_Å3_per_atom": 23.56, "magnetic_order_without_4f_moments": "none", "dimensions_of_bonding": 3, "is_polar": false, "nearest_neighbours_Å": {"Cu–S": 2.33, "Tb–S": 2.71, "Rb–S": 3.21}, "neighbours": {"Rb": "8 S (2 at 3.21, 4 at 3.32 and 2 at 3.74 Å) and 3 Cu (2 at 3.71 and 1 at 3.75 Å) [1 more S at 4.36 Å]", "Tb": "6 S at 2.71 to 2.85 Å and 2 Cu at 3.30 Å [TbS₆ octahedron, angles 83 to 95°]", "Cu": "4 S (2 at 2.33 and 2 at 2.34 Å) and 4 Tb at 3.30 Å [CuS₄ tetrahedron, angles 107 to 116°]", "S1": "4 Tb at 2.85 Å and 2 Rb at 3.74 Å", "S2": "2 Cu at 2.34 Å (116° apart), 2 Tb at 2.71 Å and 2 Rb at 3.21 Å", "S3": "1 Cu at 2.33 Å, 3 Tb (2 at 2.72 and 1 at 2.77 Å) and 2 Rb at 3.32 Å"}, "shortest_distances_of_other_pairs_Å": {"Rb–Rb": 3.98, "Tb–Tb": 3.98, "Cu–Cu": 3.98}, "lowest_mixture_of_other_formulas": [{"formula": "RbTb2Cu3S5", "space_group": "Cmcm", "share_of_atoms": 0.458, "formation_energy_eV_per_atom": -1.454, "structure_is_by_analogy": true}, {"formula": "RbTbS2", "space_group": "R-3m", "share_of_atoms": 0.333, "formation_energy_eV_per_atom": -2.159, "structure_is_from": "the Materials Project"}, {"formula": "Tb2S3", "space_group": "Pnma", "share_of_atoms": 0.208, "formation_energy_eV_per_atom": -2.41, "structure_is_from": "the Materials Project"}], "energy_above_that_mixture_meV_per_atom": -37}, "structure": {"cell": {"a": 3.983, "b": 13.748, "c": 13.769}, "sites": [["Rb", "4c", 0, 0.1068, 0.25], ["Tb", "8f", 0, 0.3656, 0.0618], ["Cu", "4c", 0, 0.8342, 0.25], ["S", "4a", 0, 0, 0], ["S", "4c", 0, 0.4239, 0.25], ["S", "8f", 0, 0.2602, 0.6096]], "relaxed_in": "r²SCAN", "before_relaxation": {"source": "a calculated one from the Open Quantum Materials Database", "space_group": "Cmcm", "cell": {"a": 3.992, "b": 13.801, "c": 13.796}, "sites": [["Rb", "4c", 0, 0.1076, 0.25], ["Tb", "8f", 0, 0.3659, 0.0621], ["Cu", "4c", 0, 0.8358, 0.25], ["S", "4a", 0, 0, 0], ["S", "4c", 0, 0.4255, 0.25], ["S", "8f", 0, 0.2596, 0.6092]]}}, "notes_on_the_results": {"notes": ["Through its 6 S, Tb shares edges with 5 Tb and 2 Cu, and corners with 3 Tb (Tb–S–Tb 146 to 180°) and 1 Cu. Through its 4 S, Cu shares edges with 4 Tb, and corners with 2 Tb and 2 Cu (Cu–S–Cu 116°). That count leaves out Rb.", "The relaxed crystal is itself among the listed phases, one built by analogy with a form of RbGd₂CuS₄.", "No moments survive from a start with parallel spins.", "The band gap is indirect, from Γ to the zone-boundary point k = (0, 1, 0). The least direct gap lies at the zone-boundary point k = (0, 1, 0). Here k is in the reciprocal axes of the conventional cell."]}, "run_times": {"relaxation_and_ground_state": ["The learned potential PET-OMat, first guess at the structure, which DFT may not use (16 atoms): 7 s on 4 vCPUs (Intel Xeon).", "Our DFT code, r²SCAN single point, 2 runs (16 atoms): 23 s (24 k-points, spin-polarised) and 41 s (96 k-points) on 4 vCPUs (Intel Xeon).", "Our DFT code, r²SCAN relaxation (16 atoms, 24 k-points, 5 steps): 30 s on 4 vCPUs (Intel Xeon).", "Our DFT code, r²SCAN single point with band energies (16 atoms, 24 k-points, bands at 82 k-points): 22 s on 16 vCPUs (Intel Xeon).", "Our DFT code, r²SCAN single point with band energies, 2 runs (16 atoms, 24 k-points): 23 s (bands at 10 k-points) and 30 s (bands at 21 k-points) on 4 vCPUs (Intel Xeon).", "Together these used 16 vCPU-minutes."]}}